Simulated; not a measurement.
{"formula": "CaPd2Bi", "space_group": "Pmmn", "property": "relaxed structure and formation energy", "method": {"name": "r²SCAN", "program": "dft", "known_error": "On compounds other than oxides and halides in our tests, it missed measured formation enthalpies by 0.06 eV per atom and volumes by 1.6% on average. Its competing phases and elements may have used any of our builds. Put on one zero, their energies agreed within 0.13 meV per atom in nine of ten, but about one magnetic run in fifty ended in another state."}, "notes": ["The values with spin–orbit coupling rest on a further run, with no atom moved. All the others leave it out. In our tests on four compounds of Pb, formation energies lay 0.12 eV per atom below measured enthalpies on average without the coupling, and 0.03 below with it.", "The hull is built from a list of measured and predicted phases of these elements, in the same method. Most of those were relaxed by a learned potential and then loosely by DFT, which in a few left the potential's cell as it was.", "In our tests the cohesive energies of 22 transition metals missed by 0.4 eV per atom on average, and a compound carries its elements' errors in proportion.", "Without spin–orbit coupling, which lowers free atoms of Tl, Pb, Bi and Po, the cohesive energy is too high.", "The states at the Fermi level are averaged over about 0.1 eV.", "The formation energy is relative to fcc Ca, fcc Pd (ferromagnetic in r²SCAN, unlike the real metal; the moments lower that metal by about 10 meV per Pd atom) and rhombohedral Bi."], "caution": "Some of these results are doubtful; see the notes after them.", "values": {"formation_energy_eV_per_atom": -0.639, "energy_above_hull_meV_per_atom": 20, "cohesive_energy_eV_per_atom": 3.78, "band_gap_eV": 0.0, "states_at_fermi_level_per_eV_per_atom": 0.47, "unenhanced_sommerfeld_coefficient_mJ_per_K2_per_mol_of_atoms": 1.1, "density_g_per_cm3": 8.86, "volume_Å3_per_atom": 21.65, "magnetic_order": "none", "formation_energy_with_spin_orbit_eV_per_atom": -0.599, "band_gap_with_spin_orbit_eV": 0.0, "states_at_fermi_level_with_spin_orbit_per_eV_per_atom": 0.46, "dimensions_of_bonding": 3, "is_polar": false, "nearest_neighbours_Å": {"Pd–Bi": 2.84, "Ca–Pd": 2.88}, "neighbours": {"Ca": "8 Pd (2 at 2.88, 2 at 3.18 and 4 at 3.21 Å) and 4 Bi (2 at 3.34 and 2 at 3.45 Å) [2 more Bi at 3.81 Å]", "Pd": "3 Bi at 2.84 Å, 4 Ca (1 at 2.88, 1 at 3.18 and 2 at 3.21 Å) and 3 Pd (2 at 2.90 and 1 at 2.94 Å)", "Bi": "6 Pd at 2.84 Å and 4 Ca (2 at 3.34 and 2 at 3.45 Å) [2 more Ca at 3.81 Å]"}, "lowest_mixture_of_other_formulas": [{"formula": "CaPdBi", "space_group": "Pnma", "share_of_atoms": 0.469, "formation_energy_eV_per_atom": -0.82, "structure_is_from": "the Materials Project"}, {"formula": "Ca2Pd9Bi3", "space_group": "Cmcm", "share_of_atoms": 0.438, "formation_energy_eV_per_atom": -0.474, "structure_is_by_analogy": true}, {"formula": "CaPd2", "space_group": "Fd-3m", "share_of_atoms": 0.094, "formation_energy_eV_per_atom": -0.716, "structure_is_from": "the Materials Project"}], "energy_above_that_mixture_meV_per_atom": 20}, "structure": {"origin_choice": 2, "cell": {"a": 4.773, "b": 6.841, "c": 5.304}, "sites": [["Ca", "2a", 0.25, 0.25, 0.1808], ["Pd", "4e", 0.25, 0.035, 0.6484], ["Bi", "2b", 0.25, 0.75, 0.2602]], "relaxed_in": "r²SCAN", "before_relaxation": {"source": "a calculated one from the Alexandria database", "space_group": "Pmmn", "origin_choice": 2, "cell": {"a": 4.848, "b": 6.849, "c": 5.214}, "sites": [["Ca", "2a", 0.25, 0.25, 0.1955], ["Pd", "4e", 0.25, 0.0257, 0.6714], ["Bi", "2b", 0.25, 0.75, 0.2541]]}}, "notes_on_the_results": {"notes": ["DFT reaches this structure both by itself and after a learned potential has taken the relaxation's first steps. No distortion of lower symmetry was looked for, except any that an order of spins or orbitals brings, so the crystal may be unstable against one.", "In a separate calculation of its elastic constants at 0 K, a strain lowered the structure's energy, so it came out mechanically unstable. These values are for it undistorted.", "Learned potentials relaxed some other structures of this formula and put them higher, and DFT didn't calculate them, so one may still be lower. The nearest is in space group Fm-3m, and is estimated to lie about 25 meV per atom higher.", "The relaxed crystal is itself among the listed phases, one from Alexandria.", "No lower state came from starting with parallel spins."]}, "run_times": {"relaxation_and_ground_state": ["The learned potential PET-MAD, first guess at the structure, which DFT may not use (8 atoms): 16 s on 4 vCPUs (AMD EPYC).", "r²SCAN single point, 6 runs (8 atoms): from 10 s (200 k-points, light settings) to 25 s (540 k-points) on 4 vCPUs, summing to 93 s.", "r²SCAN relaxation (8 atoms, 240 k-points, 6 steps): 11 s on 16 vCPUs (AMD EPYC).", "r²SCAN relaxation (8 atoms, 96 k-points, 5 steps): 15 s on 4 vCPUs (Intel Xeon).", "r²SCAN single point with band energies (8 atoms, 240 k-points, bands at 230 k-points): 9 s on 16 vCPUs (AMD EPYC).", "r²SCAN single point with density of states (8 atoms, 108 k-points, 864-point k-mesh for the density of states): 14 s on 4 vCPUs (AMD EPYC).", "r²SCAN+SOC single point with density of states (8 atoms, 108 k-points, 864-point k-mesh for the density of states): 32 s on 16 vCPUs (AMD EPYC).", "Together these used 23 vCPU-minutes."]}}